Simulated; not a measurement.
{"material": "amorphous Zr₄₂Hf₂₅Ti₂₅Ta₈ oxide", "nominal_atomic_percent": {"Hf": 8.22, "O": 67.11, "Ta": 2.63, "Ti": 8.22, "Zr": 13.82}, "how_its_cells_were_made": "The learned potential PET-MAD-S 1.6 cooled 6 melts of about 99 atoms (starting temperature 3700 to 4400 K) at 82 to 290 K/ps, with its pressure corrected to DFT's, to 45% of their starting temperature, and then to 300 K in a few ps. VASP, in r²SCAN+rVV10 without spin, then relaxed each glass's atoms and volume at 0 K. Springs kept the hot anions from pairing. So fast a quench leaves more disorder than a real glass has, and the composition may really crystallise or unmix.", "cell": "Number 2 of 6. One cell's values scatter about the glass's.", "atoms_in_the_cell": {"Hf": 8, "O": 68, "Ta": 4, "Ti": 8, "Zr": 13}, "structure": {"method": "A learned potential's quench, last relaxed in r²SCAN+rVV10 by our DFT code.", "cubic_cell_side_angstrom": 10.903, "positions_angstrom": {"Hf": [[3.17, 6.89, 9.93], [1.19, 0.45, 5.33], [6.27, 0.37, 2.81], [10.25, 10.73, 7.71], [5.66, 8.07, 3.95], [9.33, 3.6, 4.47], [8.38, 1.35, 0.22], [8.08, 8.06, 8.72]], "O": [[10.04, 10.64, 5.3], [3.69, 8.56, 3.9], [8.75, 9.09, 3.63], [9.68, 0.96, 9.46], [4.18, 6.24, 8.25], [4.72, 6.97, 5.77], [6.94, 0.83, 9.75], [2.03, 4.79, 5.8], [1.11, 7.3, 1.51], [1.71, 1.71, 8.88], [10.58, 4.84, 1.03], [0.14, 4.49, 8.52], [3.48, 8.64, 8.81], [1.11, 7.52, 9.88], [2.92, 1.06, 6.6], [10.33, 7.22, 4.3], [9.32, 6.89, 1.31], [7.24, 8.05, 5.41], [1.79, 0.2, 0.43], [0.34, 4.16, 3.32], [4.72, 5.6, 10.66], [3.58, 4.15, 2.2], [4.17, 9.85, 6.75], [8.63, 5.92, 6.03], [10.34, 1.15, 1.05], [6.17, 9.29, 2.33], [3.51, 2.61, 10.87], [0.74, 2.91, 10.79], [5.59, 1.41, 6.73], [7.98, 8.78, 10.49], [8.83, 3.18, 0.82], [9.53, 6.54, 8.78], [4.47, 0.47, 9.26], [6.49, 1.69, 1.18], [4.32, 3.96, 4.87], [5.57, 4.17, 7.09], [3.48, 7.88, 0.66], [4.31, 0.61, 1.64], [8.95, 5.22, 3.4], [7.29, 7.06, 2.98], [5.77, 3.13, 9.85], [7.98, 4.15, 8.28], [1.73, 2.27, 2.28], [2.17, 9.44, 2.12], [8.1, 0.48, 7.18], [2.91, 3.83, 8.05], [2.05, 5.18, 10.28], [6.54, 9.43, 7.95], [3.08, 0.26, 4.16], [6.45, 4.44, 2.04], [0.77, 0.14, 3.36], [1.55, 2.45, 4.99], [10.28, 3.88, 6.2], [7.48, 3.32, 5.06], [4.69, 6.68, 2.61], [1.2, 10.02, 6.91], [7.45, 5.62, 10.48], [5.83, 10.06, 4.77], [7.87, 0.58, 4.08], [9.16, 9.06, 7.37], [0.67, 10.21, 9.37], [8.09, 10.82, 1.63], [5.31, 1.62, 4.25], [10.21, 9.44, 1.39], [2.1, 6.09, 3.42], [9.76, 2.17, 3.19], [6.59, 6.88, 8.2], [0.09, 1.48, 6.83]], "Ta": [[2.92, 7.62, 2.51], [5.12, 1.6, 10.68], [9.34, 5.03, 7.52], [2.5, 0.48, 2.28]], "Ti": [[6.51, 0.38, 8.04], [0.48, 1.09, 10.26], [4.42, 0.37, 5.49], [2.34, 3.35, 9.78], [8.55, 7.0, 4.44], [4.9, 5.13, 1.57], [5.81, 2.98, 5.56], [10.86, 2.97, 1.69]], "Zr": [[0.96, 9.1, 0.43], [8.04, 10.0, 5.48], [0.12, 5.8, 10.16], [1.27, 3.15, 6.93], [2.4, 3.95, 3.83], [3.88, 5.17, 6.5], [6.1, 4.99, 9.08], [0.03, 6.15, 2.75], [8.15, 8.6, 1.6], [4.99, 8.07, 7.44], [9.71, 0.02, 3.05], [8.19, 5.08, 1.29], [2.76, 10.57, 8.17]]}}, "density": {"method": "The volume that VASP's r²SCAN+rVV10 gave after the learned potential's quench.", "known_error": "It was 4% from the measured density (root mean square) in 45 oxide glasses and dense films.", "g_per_cm3": 6.16}, "thermal_conductivity": {"method": "Calculated by the harmonic theory of Allen and Feldman, in r²SCAN+rVV10 without spin, by our plane-wave PAW DFT code. That relaxed the cell's atoms again at its volume, to 0.003 eV/Å, and found its force constants by perturbation theory, at 500 eV and Γ. They were interpolated to 4×4×4 wavevectors, with the long-ranged forces of the Born charges. A mode's diffusivity sums its couplings to the others by the heat flux, and we gave that sum's delta function a Gaussian's standard deviation of 1.2 meV, which is four spacings of the lower half of the modes. The modes have Bose–Einstein statistics, and the structure is frozen at every temperature. Anharmonicity, the long free paths of sound waves, any electrons' heat and a film's interfaces are left out.", "known_error": "It usually reads low, and it failed its check on films. For about 55 bulk oxide glasses at room temperature, it gave a median 0.8 of the measured value, and 0.65 to 1.1 for eight in ten. About a quarter of those were measured as diffusivities, which we multiplied by our own heat capacities. For 19 oxide and nitride films the median was 0.8 too, but that range was 0.5 to 1.6, and it predicted the changes between one laboratory's films no better than assuming none. In–Zn and In–Ga–Zn oxides read 0.45 to 0.75, and no oxide of Hf or Zr could be checked. Other temperatures are nearly unchecked, and the cold values can be much lower still, as Si₃N₄'s was at 100 K.", "at_300_k_w_per_m_k": 0.869, "along_x_y_and_z_at_300_k_w_per_m_k": [0.884, 0.868, 0.856], "by_temperature_w_per_m_k": {"100 K": 0.408, "150 K": 0.578, "200 K": 0.707, "250 K": 0.801, "300 K": 0.869, "400 K": 0.955, "500 K": 1.0, "600 K": 1.03}}, "dielectric_response": {"method": "Perturbation theory in r²SCAN+rVV10 by our DFT code, on a shifted 2×2×2 mesh, with the ions' part from the harmonic modes at Γ. One soft mode can dominate that part in a cell.", "known_error": "These weren't themselves checked against measurements. In 356 oxide cells both constants were a median 2% above those of a method in VASP, whose static constant erred by about 25% against measured oxides. That one was 1.6 to 1.8 times too high for five of nine films with much La or Zr, and only 0.4 to 0.6 of the four highest measured constants, those of Nb₂O₅, SrTa₂O₆, LaLuO₃ and a bismuth borate.", "electronic_dielectric_constant": 4.56, "static_dielectric_constant": 19.3, "mean_born_charges_e": {"Hf": 5.04, "O": -2.5, "Ta": 6.0, "Ti": 4.79, "Zr": 5.17}}, "notes_on_the_results": {"remarks": ["1 of the 6 melts showed Bragg peaks at first, and ended amorphous only when cooled again, faster."]}, "run_times": ["r²SCAN+rVV10 relaxation, perturbation theory with a field and Allen–Feldman sums in our DFT code (101 atoms): 820 s on 16 vCPUs (AMD EPYC)."]}